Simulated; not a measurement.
{"formula": "PbSe", "space_group": "Fm-3m", "property": "relaxed structure and ground state", "method": {"name": "r²SCAN+rVV10", "program": "dft", "spin_orbit_shift_from": {"band gap": "r²SCAN+rVV10+SOC", "formation energy": "r²SCAN+rVV10+SOC"}, "in_general": "The crystal is relaxed with density functional theory in a plane-wave PAW code, using r²SCAN+rVV10, with spin. That is r²SCAN, a meta-GGA functional, with the nonlocal rVV10 term for dispersion forces. DFT starts from a learned potential's guess (PET-MAD or PET-OMat) where that lies near the starting structure, and from the starting structure too where the guess goes far. A few collinear magnetic orders are tried wherever a moment survives, and the relaxation keeps the starting symmetry unless such an order lowers it. All this is at 0 K, for perfectly ordered crystals, without zero-point energy, spin–orbit coupling or a Hubbard U."}, "structure": {"cell": {"a": 6.14}, "sites": [["Pb", "4a", 0, 0, 0], ["Se", "4b", 0.5, 0.5, 0.5]], "relaxed_in": "r²SCAN+rVV10", "starting_structure": "a measured one from the Crystallography Open Database", "before_relaxation": {"space_group": "Fm-3m", "cell": {"a": 6.121}, "sites": [["Pb", "4a", 0, 0, 0], ["Se", "4b", 0.5, 0.5, 0.5]]}}, "values": {"volume_Å3_per_atom": 28.94, "density_g_per_cm3": 8.21, "formation_energy_eV_per_atom": -0.669, "cohesive_energy_eV_per_atom": 3.57, "band_gap_eV": 0.57, "least_direct_gap_eV": 0.57, "formation_energy_with_spin_orbit_eV_per_atom": -0.563, "band_gap_with_spin_orbit_eV": 0.0, "magnetic_order": "none"}, "measured": ["Measured at 298 K: a = 6.121 Å (Noda et al., Acta Crystallographica C, 1987; COD 9011360). The relaxed volume is 0.9% larger."], "notes_on_the_results": {"notes": ["Relaxed PbSe: space group Fm-3m, 2 atoms in the primitive cell, 28.94 Å³ per atom, 8.21 g/cm³", "Neighbours: Pb has 6 Se at 3.07 Å [PbSe₆ octahedron]. Se has 6 Pb at 3.07 Å.", "Formation energy: −0.669 eV per atom, from fcc Pb (space group Fm-3m) and trigonal Se (space group P3_121).", "Magnetism: no moments survive from a start with parallel spins.", "Band gap (r²SCAN+rVV10): 0.57 eV, direct, at L.", "Band gap in r²SCAN+rVV10, with spin–orbit coupling: none, or at most 0.03 eV. Without it the gap is 0.57 eV.", "In r²SCAN+rVV10 the coupling raises the formation energy by 0.106 eV per atom, to −0.563."]}, "run_times": {"this_calculation": ["r²SCAN+rVV10 single point, 3 runs (2 atoms): from 2 s (6×6×6 k-mesh) to 5 s (6×6×6 k-mesh, spin-polarised) on 4 vCPUs (Intel Xeon), summing to 10 s.", "r²SCAN+rVV10 relaxation (2 atoms, 7×7×7 k-mesh, 4 steps): 7 s on 4 vCPUs (Intel Xeon).", "r²SCAN+rVV10 single point with band energies, 2 runs (2 atoms, 7×7×7 k-mesh): 2 s (bands at 3 k-points) and 3 s (bands at 73 k-points) on 4 vCPUs (Intel Xeon).", "r²SCAN+rVV10+SOC single point with band energies (2 atoms, 6×6×6 k-mesh, bands at 6 k-points): 7 s on 4 vCPUs (Intel Xeon).", "Together these used 1.9 vCPU-minutes."]}}